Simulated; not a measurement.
{"formula": "CrBrCl", "space_group": "Cm", "property": "band gap", "method": {"name": "HSE06, without phonons or spin–orbit coupling", "program": "dft", "known_error": "In our tests on 44 magnetic insulators of 3d metals, HSE06 missed the measured gap, mostly an edge of absorption, by 0.7 eV on average, and was usually too wide."}, "notes": ["Whether the gap is direct is judged in the zone of the magnetic cell, which is twice as large as the crystal's primitive cell and folds its bands.", "Excitations within a partly filled d shell can absorb light far below this gap.", "The remaining notes are on the crystal's structure and ground state.", "r²SCAN+U+rVV10 can choose the wrong magnetic order, or give one to a crystal that really has none."], "caution": "The crystal's structure or ground state is in some doubt; see the notes after the results.", "structure": {"cell": {"a": 6.982, "b": 3.539, "c": 6.004, "beta": 94.3}, "sites": [["Cr", "2a", 0, 0, 0], ["Br", "2a", 0.346, 0, 0.743], ["Cl", "2a", 0.6426, 0, 0.2287]], "relaxed_in": "r²SCAN+U+rVV10 (U = 1 eV on Cr)", "starting_structure": "a calculated one from the Alexandria database"}, "values": {"band_gap_eV": 3.16, "gap_type": "indirect", "least_direct_gap_eV": 3.25, "sizes_of_the_largest_moments_within_atomic_spheres_μB": {"Cr": 3.46}}, "ground_state": {"method": "r²SCAN+U+rVV10", "program": "dft", "energy_above_hull_meV_per_atom": 7, "band_gap_eV": 1.54, "magnetic_order": "antiferromagnetic"}, "notes_on_the_results": {"notes": ["The remaining notes are on the crystal's structure and ground state.", "In its magnetic order, a distortion strains the crystal by up to 0.5%, which is averaged out in the structure that is given."]}, "run_times": {"this_property": ["HSE06 single point with band energies (6 atoms, 54 k-points, bands at 10 k-points, spin-polarised): 15 s on 16 vCPUs (AMD EPYC)."]}}